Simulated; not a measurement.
{"formula": "In6Ga3Sn", "space_group": "R32", "property": "orbital make-up of the electronic states", "method": {"name": "r²SCAN, with Löwdin's projections of the states", "program": "our DFT code", "known_error": "In our tests on 61 crystals, our DFT code and VASP agreed within 0.05 eV on a centre and 1 point on a share nine times in ten, but another choice of orbitals often changes a share by 10 to 60% of itself, and typically moves a centre by 0.1 eV, or by 0.3 for an early metal's d and 0.7 for a metal's p."}, "notes": ["Our DFT code projects the states on free atoms' orbitals, made orthogonal by Löwdin's method, and our own script averages over energy, so counts and shares are approximate.", "A shell's centre is the mean energy of the middle 80% of its filled states, over all its element's atoms, and its marks are the means around their 10% and 90% points. Its count includes its share of the bonds, so a formally empty shell has one too.", "Energies are from the Fermi level, and states are counted down to −17 eV. A shell may have gaps between its marks, so its centre is a mean and needn't be a level. Weight in a distant band can pull a mark far out, and the centre too.", "Densities of states are of both spins, and are converged to about 5%, except beside narrow peaks and in dips. Those at the Fermi level are averaged over about 0.1 eV, so beside a steep edge they take in its tail.", "The rest of the states lies in shells that aren't named, such as most elements' outer s, or in no orbital, as between the atoms.", "These states are calculated without spin–orbit coupling, which would split In 5p and Sn 5p.", "The remaining notes are on the crystal's structure and ground state.", "r²SCAN puts grey tin, the reference for Sn, about 0.1 eV per atom too far below white tin, the metal (against the real difference in Mehl et al., arXiv:2010.07168). So a metal's formation energy can be about 0.1 eV too high for each Sn atom, as our fit to measured intermetallics also finds, with a wide scatter. That changes its energy above the hull only where elemental Sn is a competing phase."], "caution": "The crystal's structure or ground state is in some doubt; see the notes after the results.", "values": {"filled_shells": {"In 5s": {"electrons_per_atom": 1.3, "centre_eV": -4.71, "lower_mark_eV": -8.7, "upper_mark_eV": -1.1}, "In 5p": {"electrons_per_atom": 1.6, "centre_eV": -3.79, "lower_mark_eV": -8.6, "upper_mark_eV": -0.6}, "Ga 4s": {"electrons_per_atom": 1.2, "centre_eV": -5.79, "lower_mark_eV": -9.3, "upper_mark_eV": -1.5}, "Ga 4p": {"electrons_per_atom": 2.1, "centre_eV": -3.52, "lower_mark_eV": -7.7, "upper_mark_eV": -0.6}, "Sn 5s": {"electrons_per_atom": 1.5, "centre_eV": -6.77, "lower_mark_eV": -9.7, "upper_mark_eV": -1.9}, "Sn 5p": {"electrons_per_atom": 2.5, "centre_eV": -3.04, "lower_mark_eV": -7.1, "upper_mark_eV": -0.6}}, "states_at_the_fermi_level_per_eV_per_atom": 0.37, "mean_states_per_eV_per_atom_in_ranges_from_the_fermi_level": {"−1.5 to 0 eV": 0.42, "−0.3 to 0 eV": 0.41, "0 to 0.3 eV": 0.41, "0 to 1.5 eV": 0.45}, "shares_at_the_fermi_level_percent": {"In 5p": 39, "Ga 4p": 22, "In 5s": 18, "Sn 5p": 9, "Ga 4s": 7, "Sn 5s": 2, "the rest": 2}, "states_at_the_fermi_level_per_eV_per_atom_of_its_element": {"In 5s": 0.11, "In 5p": 0.24, "Ga 4s": 0.092, "Ga 4p": 0.27, "Sn 5s": 0.086, "Sn 5p": 0.32}}, "structure": {"cell": {"a": 8.245, "c": 12.692}, "sites": [["In", "9d", 0.656, 0, 0], ["In", "9e", 0.3665, 0, 0.5], ["Ga", "3a", 0, 0, 0], ["Ga", "6c", 0, 0, 0.2546], ["Sn", "3b", 0, 0, 0.5]], "relaxed_in": "r²SCAN", "starting_structure": "a calculated one from the Alexandria database"}, "ground_state": {"method": "r²SCAN", "program": "our DFT code", "energy_above_hull_meV_per_atom": 83, "magnetic_order": "none"}, "repeats": [{"of": "the analysis of the shells", "report": ["Our own script projected VASP's r²SCAN states of our DFT code's structure on free atoms' orbitals, made orthogonal by Löwdin's method, so counts and shares are approximate.", "Filled states per atom, of the shells that this analysis covers, with their centre, and in brackets their mean energies around the 10% and the 90% mark: In 5s, 1.2 electrons at −4.68 eV (−8.68 to −1.06); In 5p, 1.6 electrons at −3.84 eV (−8.67 to −0.60); Ga 4s, 1.2 electrons at −5.82 eV (−9.34 to −1.47); Ga 4p, 2.1 electrons at −3.60 eV (−8.05 to −0.63); Sn 5s, 1.4 electrons at −6.75 eV (−9.72 to −1.87); Sn 5p, 2.5 electrons at −3.10 eV (−7.32 to −0.59).", "Energies are from the Fermi level, and states are counted down to −17 eV. A shell may have gaps between its marks, and a little weight in a distant band can pull either one far out."]}, {"of": "the analysis of the Fermi level", "report": ["Our own script projected VASP's r²SCAN states of our DFT code's structure on free atoms' orbitals, made orthogonal by Löwdin's method, so counts and shares are approximate.", "States at the Fermi level, per eV and per atom of each element: In 5s 0.117, In 5p 0.239, Ga 4s 0.091, Ga 4p 0.275, Sn 5s 0.087 and Sn 5p 0.323. So the states there are 19% In 5s, 38% In 5p, 7% Ga 4s, 22% Ga 4p, 2% Sn 5s, 9% Sn 5p and 3% in other orbitals.", "All the states, of both spins, per eV and atom: 0.375 at the Fermi level. Below it they average 0.406 over 0.3 eV and 0.424 over 1.5 eV, and above it 0.408 and 0.448.", "Within 1.5 eV of the Fermi level, and averaged over about 0.1 eV, that density is highest (0.53) at +1.35 eV. It is lowest (0.37) at the Fermi level."]}], "notes_on_the_results": {"notes": ["Within 1.5 eV of the Fermi level the density of states, per eV and atom and averaged over about 0.1 eV, is highest (0.53) at +1.35 eV. Within 1.5 eV of the Fermi level it is lowest (0.37) at the Fermi level.", "The remaining notes are on the crystal's structure and ground state.", "The crystal's relaxation moved far from the starting structure."]}, "run_times": {"this_property": ["Our DFT code, r²SCAN single point with density of states (10 atoms, 6×6×6 k-mesh, 11×11×11 k-mesh for the density of states): 37 s on 16 vCPUs (AMD EPYC)."]}}